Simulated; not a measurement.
{"property": "capture of carriers at a defect's level", "host": "monoclinic HfO₂", "formula": "HfO2", "space_group": "P2_1/c", "defect": "Ba on a site of Hf next to an interstitial Cu", "symbol": "Ba_Hf–Cu_i", "level": "(-1/-2)", "method": "Every value is calculated by DFT, and not measured, in our plane-wave PAW DFT code. Each is under its method's name: the screened hybrid HSE06; DD-r²SCAN, which is r²SCAN with a share of 1/ε∞ = 0.22 of unscreened exact exchange; the middle-range hybrid HISS; or plain r²SCAN, whose gap is too narrow. The cell has 144 sites, on r²SCAN's lattice, with one mean-value k-point and smooth cutoffs centred on 510 eV (HSE06 and HISS) and 540 eV (DD-r²SCAN and r²SCAN). Each charge's start came from a search of many sites, shapes and spins in r²SCAN and HSE06, on an earlier build. HSE06 relaxed those starts. To find two states that a downhill path joins, one charge's structure is then given the other charge and relaxed. Each method relaxed both states at those spins, and followed each along the line through the minima, with closed shells kept unpolarised. Lower electronic states were searched for at both minima's structures, and not at the other points. The points take a looser SCF tolerance than the default, which moved a test's energy by under 0.2 meV. Where the carrier leaves its orbital on the defect, the difference of the two curves is extended as a straight line. Levels have Kumagai and Oba's correction (Phys. Rev. B 89, 195205), and count from that method's own band edges. The ions beyond the cell are added, as a second vibration that a point charge displaces, to the relaxation energies, Huang–Rhys factors, light, barriers and cross-sections. Cross-sections follow Alkauskas, Yan and Van de Walle (Phys. Rev. B 90, 075202), on each method's anharmonic curves. All take HSE06's electron–phonon coupling with the bands within 26 meV of the edge, uncorrected for the cell's charge, and a point charge's Sommerfeld factor at HSE06's harmonic mean mass. That analysis is by our own code. There is no spin–orbit coupling, dispersion term, vibrational entropy or narrowing of the gap by vibrations.", "lab_check": {"result": "This kind missed most of the marks that were set before it was compared with measurements. Only its levels passed. The figures are HSE06's, mostly for Si, Ge and GaN, and no gate oxide or silicon nitride was checked.", "levels": "Passed in HSE06 and DD-r²SCAN, and missed in the other two. 55 of 57 were found, and missed by 0.13 eV on average (10% of the gap), and by up to 0.67. DD-r²SCAN's missed by 0.13, HISS's by 0.18 and r²SCAN's by 0.28. Differences within a host missed by 0.14 eV, which is 90% of their mean size, though those over 0.2 eV had the right sign in 93% of pairs. The only three in oxides (Ga₂O₃ and ZnO) were all about 0.4 eV too shallow (34 to 71% of their depth). HSE06's gaps of GaN and AlN are 8% too narrow, and the other hybrids' 5 to 16% too wide. Oxides' gaps may be further off.", "relaxation_energies": "Missed. 20 were too large by 0.17 eV on average (53% of the measured mean), as an offset and not a factor, and the other hybrids' were larger still. In GaN about 0.07 eV of that comes from how the measured ones are defined. Changes within a host were good to 28%, and those over 0.1 eV had the right sign in 96% of pairs. Ten phonon energies were 37% too low, largely as they leave out the ions beyond the cell.", "light": "Missed. All 16 energies were too low, by 0.45 eV on average (17%; DD-r²SCAN's missed by 12% and HISS's by 11%) and by up to 1.3 in ZnO, though changes over 0.2 eV within a host all had the right sign. Ten widths in GaN were within 11% on average, but their order was unreliable.", "cross_sections": "Missed badly. 30 of 44 got a value. The 16 that release under three times their relaxation energy were off by a median factor of 10, and by up to 10⁵. The other 14 were off by a median factor of about 6,000, and by up to 10¹⁰ or more, nearly all too low, as were all 7 at attractive centres.", "barriers": "Missed. The cross-sections' own had a value for only 11, which missed by 0.02 eV on average, or as much as their size. Of the 16 classical barriers on the curves, 8 were under 0.1 eV, and the rest were 0.12 to 2.3 eV. So a high barrier or a small cross-section here doesn't show that the real capture is slow."}, "known_error": "A random sample, of 69 levels of 25 defects, was repeated in HSE06 in a cell about twice as large, at one k-point. In gaps over 2 eV the levels moved by 0.3% of the gap on average, the relaxation energies by 1.5% of their mean and the barriers by 5% of theirs. In narrower gaps those were 1.3%, 7% and 27%, the last mostly in a few cases. Cross-sections typically moved under twofold, but at worst by over 10⁵ (in Ge). By the later, fuller set of those repeats, about one in nine distances between the minima, and one in seven Huang–Rhys factors, moved by 10% or more. Searching 26 crossings in all coordinates changed their barriers by about 20% of their mean, and lowered 5 by over 0.1 eV. In a small cell, VASP's HSE06 repeated 172 sums of the two relaxation energies to 0.3% of their mean in the wider gaps, and to 0.5% in the narrower. In one more it ended in another electronic state, and was 55% higher. A barrier that rests on an extended curve is rough. Searching 61 defects again, with three times the random moves, found a lower state at 7 of their 183 stable charges (4%).", "definitions": "Q is the mass-weighted distance along the straight line from the higher charge's minimum (x = 0) to the lower's (x = 1). A charge's relaxation energy is its energy at the other's structure above its own minimum. Its phonon energy is from the cell's curvature along Q about that minimum, and its Huang–Rhys factor counts the phonons in its relaxation. A barrier on the curves is the least classical energy at which the two states meet, with the carrier at its band's edge. Tunnelling or a crossing off the line can make a real activation energy far lower, and a repulsive centre's field adds to it. Marcus's is (released − λ)²/4λ, for the mean relaxation energy λ, where the two are within twofold. A capture is inverted if it releases more than the final charge's relaxation energy. Light's energies are vertical ones, between the level and that band's edge. They're given where they lie in the gap and both charges keep the carrier on the defect, and don't show that it glows. A width is at half height, for a Gaussian. It takes one vibration along the line for all those in the cell, and so is narrower than they would give wherever soft and stiff ones both take part. A cross-section is for direct capture by many phonons alone, into one final structure, and is the coefficient over √(3kT/m), with the density-of-states mass. It leaves out capture through excited or hydrogen-like states, other vibrations, Auger capture and light, so a real one can be far larger. The carrier is taken to be in its band, though many oxides trap holes by themselves. A host's atom between the sites, with an empty site beside it, has sometimes just swung aside by about 1 Å, with its bonds whole. A small v is a vacancy.", "notes_with_values_in_HSE06_unless_they_name_another_method": ["In this host HSE06 traps a hole with no defect, about 0.11 eV from its band's edge. So a defect binds one only by as much as its level is deeper than that.", "Some of these results are doubtful; see the notes after them."], "band_gap_eV": {"HSE06": 5.72, "DD-r²SCAN": 6.58, "HISS": 6.58, "r²SCAN": 4.59}, "level_above_valence_band_eV": {"HSE06": 5.47, "DD-r²SCAN": 5.99, "HISS": 6.24, "r²SCAN": 4.61}, "distance_between_the_minima_u½Å": {"HSE06": 4.86, "DD-r²SCAN": 5.03, "HISS": 4.99, "r²SCAN": 5.03}, "longest_move_of_an_atom_Å": {"HSE06": 0.46, "DD-r²SCAN": 0.48, "HISS": 0.48, "r²SCAN": 0.48}, "part_of_each_relaxation_energy_from_ions_beyond_the_cell_eV": 0.28, "states": [{"charge": -1, "net_spin_μB": 0, "structure_in_HSE06": "One Ba lies on a 7-fold site of Hf, with 7 O at 2.33 to 2.59 Å and 1 Cu at 2.99 Å. One Cu lies between the sites, with 4 O at 1.96 to 2.10 Å and 3 Hf at 2.50 to 2.80 Å. Those two atoms are 2.99 Å apart.", "relaxation_energy_eV": {"HSE06": 1.33, "DD-r²SCAN": 1.41, "HISS": 1.46, "r²SCAN": 1.26}, "phonon_energy_meV": {"HSE06": 22, "DD-r²SCAN": 23, "HISS": 23, "r²SCAN": 22}, "Huang_Rhys_factor": {"HSE06": 51.0, "DD-r²SCAN": 54.0, "HISS": 55.0, "r²SCAN": 48.0}}, {"charge": -2, "net_spin_μB": 1, "structure_in_HSE06": "One Ba lies on a 7-fold site of Hf, with 7 O at 2.33 to 2.59 Å. One Cu lies between the sites, with 3 O at 1.93 to 2.16 Å and 4 Hf at 2.55 to 2.77 Å. Those two atoms are 3.35 Å apart.", "relaxation_is_a_rough_one_from_an_extended_curve_in": "HSE06, DD-r²SCAN, HISS and r²SCAN", "relaxation_energy_eV": {"HSE06": 1.14, "DD-r²SCAN": 1.07, "HISS": 1.09, "r²SCAN": 0.87}, "phonon_energy_meV": {"HSE06": 19, "DD-r²SCAN": 19, "HISS": 20, "r²SCAN": 18}, "Huang_Rhys_factor": {"HSE06": 48.0, "DD-r²SCAN": 44.0, "HISS": 44.0, "r²SCAN": 36.0}}], "electron_capture": {"reaction": "Ba_Hf–Cu_i(-1) + e⁻ → Ba_Hf–Cu_i(-2)", "centre": "repulsive", "energy_released_eV": {"HSE06": 0.25, "DD-r²SCAN": 0.59, "HISS": 0.33, "r²SCAN": -0.03}, "barrier_rests_on_an_extended_curve_in": "HSE06 and DD-r²SCAN", "barrier_on_the_curves_eV": {"DD-r²SCAN": 0.08}, "Marcus's_barrier_eV": {"HSE06": 0.2, "DD-r²SCAN": 0.08, "HISS": 0.18, "r²SCAN": 0.28}, "absorbed_light_that_frees_the_carrier_eV": {"HSE06": 1.58, "DD-r²SCAN": 2.01, "HISS": 1.79, "r²SCAN": 1.23}, "direct_multiphonon_cross_section_at_300_K_cm²": {"HSE06": 3.2e-19, "DD-r²SCAN": 5.4e-17, "HISS": 6.1e-19, "r²SCAN": 5.8e-21}, "its_range_among_the_hybrids_in_decades": 2.2, "in_HSE06": {"coupling_eV_per_u½Å": 0.036, "coupling_taken_at": "Ba_Hf–Cu_i(-2)", "Sommerfeld_factor_at_300_K": 0.009, "coefficient_at_300_K_cm³_per_s": 3e-12, "cross_section_cm²": {"150 K": 6.3e-22, "450 K": 4.2e-18}, "its_activation_energy_near_300_K_eV": 0.19}}, "hole_capture": {"reaction": "Ba_Hf–Cu_i(-2) + h⁺ → Ba_Hf–Cu_i(-1)", "centre": "attractive", "energy_released_eV": {"HSE06": 5.47, "DD-r²SCAN": 5.99, "HISS": 6.24, "r²SCAN": 4.61}, "barrier_on_the_curves_eV": {"HSE06": "over 2.5", "DD-r²SCAN": "over 2.5", "HISS": "over 2.5", "r²SCAN": "over 2.5"}, "Marcus's_barrier_eV": {"HSE06": "over 2.5", "DD-r²SCAN": "over 2.5", "HISS": "over 2.5", "r²SCAN": "over 2.5"}, "emitted_light_eV": {"HSE06": 4.14, "DD-r²SCAN": 4.57, "HISS": 4.79, "r²SCAN": 3.36}, "its_width_at_0_K_eV": {"HSE06": 0.48, "DD-r²SCAN": 0.49, "HISS": 0.5, "r²SCAN": 0.47}, "doubts_on_the_cross_section": "In HSE06 the capture releases over three times its relaxation energy, where one vibration gives far too little, and other routes usually take over. An attractive centre often captures much faster through its hydrogen-like states.", "direct_multiphonon_cross_section_at_300_K_cm²": {"HSE06": "under 1e-24", "DD-r²SCAN": "under 1e-24", "HISS": "under 1e-24", "r²SCAN": "under 1e-24"}, "in_HSE06": {"coupling_eV_per_u½Å": 0.013, "coupling_taken_at": "Ba_Hf–Cu_i(-2)", "Sommerfeld_factor_at_300_K": 30.0}}, "agreement_between_methods": {"the_level_lies": {"in the gap's upper half": "HSE06, DD-r²SCAN and HISS", "outside the gap": "r²SCAN"}, "the_lower_barrier_on_the_curves_is": {"the electron's": "HSE06, DD-r²SCAN, HISS and r²SCAN"}, "the_electron's_capture_is": {"not inverted": "HSE06, DD-r²SCAN, HISS and r²SCAN"}, "the_hole's_capture_is": {"inverted": "HSE06, DD-r²SCAN, HISS and r²SCAN"}, "range_of_λ_among_the_hybrids_as_percent_of_its_mean": 3}, "atoms_in_HSE06": {"orbital_that_takes_the_carrier": "By Löwdin's projections at x = 0.5 and one k-point, which can make like atoms differ, it has 21% on Hf1 (mostly d), 17% on Hf3 (mostly d), 14% on Cu1 (mostly s) and 6% on Hf4 (mostly d), and 6% on the half of the atoms that is furthest from the defect.", "bonds_and_near_distances_that_change_most_Å_from_-1_to_-2": ["O3–Cu1 2.054 → 2.556", "Hf3–Cu1 3.052 → 2.721", "O11–Hf6 2.194 → 2.103", "Hf5–O4 2.195 → 2.105", "Hf1–O12 2.106 → 2.177", "Hf1–O13 2.086 → 2.154"], "columns": "atom | place at x = 0, in Å from the defect's middle | move to x = 1, in Å | moments at x = 0 and 1, in μB | Bader charges likewise", "nearest_atoms": ["Ba1 | -0.78 1.06 -0.70 | 0.01 -0.05 0.00 | 0.00 0.00 | 1.53 1.54", "Cu1 | 0.78 -1.06 0.70 | 0.23 -0.13 0.38 | 0.00 0.21 | 0.63 0.29", "O1 | -0.12 0.35 1.70 | 0.03 -0.06 -0.05 | 0.00 0.00 | -1.32 -1.33", "O2 | 0.43 -2.33 2.24 | -0.16 -0.18 0.18 | 0.00 0.08 | -1.35 -1.34", "O3 | 0.42 -0.95 -1.32 | -0.05 -0.01 -0.06 | 0.00 0.02 | -1.32 -1.34", "O4 | 2.71 -0.30 0.39 | 0.08 0.10 -0.03 | 0.00 0.07 | -1.39 -1.40", "O5 | 1.31 1.97 -0.23 | -0.07 0.11 0.05 | 0.00 0.00 | -1.34 -1.34", "O6 | -1.71 2.59 -2.27 | 0.01 0.00 0.01 | 0.00 0.00 | -1.39 -1.39", "Hf1 | 2.21 -1.81 -1.21 | -0.07 0.04 0.08 | 0.00 0.17 | 2.67 2.59", "O7 | -2.15 2.65 0.68 | 0.01 -0.01 -0.01 | 0.00 0.00 | -1.38 -1.39", "O8 | -2.07 -0.28 -2.42 | -0.02 0.00 -0.02 | 0.00 0.00 | -1.40 -1.40", "O9 | 0.99 -3.35 -0.41 | 0.02 -0.08 -0.08 | 0.00 0.04 | -1.36 -1.36", "O10 | -2.59 -0.34 0.53 | -0.01 -0.01 0.00 | 0.00 0.00 | -1.40 -1.40", "Hf2 | -1.42 -1.24 2.08 | 0.00 -0.01 0.00 | 0.00 0.01 | 2.70 2.70", "O11 | 3.25 -2.78 0.54 | 0.12 -0.04 -0.02 | 0.00 0.05 | -1.41 -1.42", "Hf3 | 1.64 -3.87 1.53 | -0.01 0.06 -0.05 | 0.00 0.15 | 2.76 2.64", "Hf4 | 3.86 -1.28 2.00 | -0.03 -0.01 -0.03 | 0.00 0.06 | 2.76 2.73", "O12 | 1.42 -2.38 -3.08 | -0.01 0.01 -0.01 | 0.00 0.00 | -1.36 -1.36", "Hf5 | 4.26 0.91 -0.59 | 0.03 0.01 -0.02 | 0.00 0.02 | 2.78 2.76", "O13 | 3.74 -2.90 -2.12 | -0.03 0.03 0.01 | 0.00 0.00 | -1.41 -1.41", "Hf6 | 4.31 -4.32 -0.61 | -0.01 0.01 -0.02 | 0.00 0.02 | 2.76 2.76"]}, "curves_in_HSE06": {"columns": "x | Q in u½Å | the cell's energy in eV above its own minimum, of Ba_Hf–Cu_i(-1) | of Ba_Hf–Cu_i(-2). Brackets mark a point that the curve leaves out, as one charge's electrons are changing their state there or before it, and a dash one that wasn't obtained.", "points": ["-1.03 | -4.99 | 2.667 | (3.158)", "-0.82 | -3.98 | 1.459 | (1.959)", "-0.59 | -2.87 | 0.653 | (1.162)", "-0.35 | -1.69 | 0.194 | (0.710)", "0.00 | 0.00 | 0.000 | (0.503)", "0.25 | 1.22 | 0.077 | (0.418)", "0.50 | 2.43 | 0.285 | 0.219", "0.75 | 3.65 | 0.607 | 0.060", "1.00 | 4.86 | 1.045 | 0.000", "1.39 | 6.75 | 1.988 | 0.175", "1.71 | 8.30 | 3.037 | 0.624", "2.03 | 9.88 | 4.402 | 1.418", "2.36 | 11.50 | 6.116 | 2.615"]}, "host_crystal": {"primitive_cell_Å": ["5.1136 0.0000 -0.0068", "0.0000 5.1816 0.0000", "-0.8647 0.0000 5.2237"], "supercell_matrix": [[-1, 2, -1], [1, 2, 1], [2, -1, -1]], "nearest_image_Å": 12.4, "means_over_directions_in_r²SCAN": {"optical_permittivity": 4.55, "static_permittivity": 17.6, "mean_longitudinal_optical_phonon_meV": 83}, "masses_of_one_band_and_valley_in_HSE06": {"electron": {"density_of_states": 1.6, "harmonic_mean": 1.3}, "hole": {"density_of_states": 3.1, "harmonic_mean": 2.7}}}, "notes_on_the_results": {"notes_with_values_in_HSE06_unless_they_name_another_method": ["This Ba_Hf–Cu_i(-2) lies 0.06 eV above the lowest that was found at that charge, and so is metastable. The level between the two charges' lowest states is at 5.41 eV from the valence band's edge.", "Ba_Hf–Cu_i(-2) is never the lowest charge (a negative U), by at least 0.22 eV: -1 and -3 are equal at 5.19 eV from the valence band's edge.", "In HSE06 the carrier changes its orbital on the defect between the minima. The curves keep to one orbital, so barriers beyond that change are less sure.", "In r²SCAN the level lies outside the gap, so one of the two charges would give up its carrier to a band."]}, "run_times": ["HSE06 relaxation and search for lower electronic states in our DFT code, 4 runs (145 atoms): 34 to 49 s each on one H100.", "HSE06 in our DFT code: both charges' relaxations, the points of both curves, and the searches for lower electronic states (145 atoms): 243 s on one H100.", "HSE06 relaxation of the perfect supercell, and band edges in the primitive cell, in our DFT code (144 atoms): 19 s on one H200.", "HSE06 electron–phonon couplings with the band edges in our DFT code (145 atoms): 129 s on one H100.", "DD-r²SCAN in our DFT code: both charges' relaxations, the points of both curves, and the searches for lower electronic states (145 atoms): 322 s on one H100.", "DD-r²SCAN relaxation of the perfect supercell, and band edges in the primitive cell, in our DFT code (144 atoms): 17 s on one H200.", "HISS in our DFT code: both charges' relaxations, the points of both curves, and the searches for lower electronic states (145 atoms): 344 s on one H100.", "HISS relaxation of the perfect supercell, and band edges in the primitive cell, in our DFT code (144 atoms): 49 s on one H200.", "r²SCAN in our DFT code: both charges' relaxations, the points of both curves, and the searches for lower electronic states (145 atoms): 1,448 s on 32 vCPUs (AMD EPYC 9755).", "r²SCAN relaxation of the perfect supercell, and band edges in the primitive cell, in our DFT code (144 atoms): 20 s on 32 vCPUs (AMD EPYC)."]}